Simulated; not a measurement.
{"formula": "La5Sb4Te", "space_group": "Immm", "property": "Mössbauer parameters", "of": {"nucleus": "121Sb"}, "method": {"name": "r²SCAN+rVV10", "program": "dft", "known_error": "In our tests its isomer shifts missed 16 measured ones by 0.5 mm/s on average, and its quadrupole couplings missed 83 measured ones of various elements, three of them Sb's, by 10% in the median."}, "notes": ["The parameters are for atoms at rest. Velocities are for the γ ray of 37.13 keV. The coupling is eQVzz, for the ground level's tabulated quadrupole moment Q of −543 mb (Stone, IAEA, INDC(NDS)-0833, 2021). A site's number counts its element's sites in the structure's order.", "The isomer shift is against InSb, from the density at the nucleus by a straight line that is fitted to the measured shifts of 16 sites. In our tests that line put InSb itself at +0.47 mm/s, and not at zero. How well it ranks similar crystals hasn't been tested.", "Spin–orbit coupling is left out, which can move the gradients at and beside Sb and Te. In our tests it moved some heavy elements' by next to nothing, and Bi's in Bi₂Se₃ by over half.", "Where the asymmetry is near 1, the signs and Vzz's axis say little."], "values": {"sites": {"Sb1": {"isomer_shift_mm_per_s": 1.1, "quadrupole_coupling_mm_per_s": -0.36, "Vzz_1e21_V_per_m2": 0.83, "asymmetry": 0.33, "Vzz_axis": "along b (towards a neighbouring La)"}, "Sb2": {"isomer_shift_mm_per_s": 1.1, "quadrupole_coupling_mm_per_s": -0.52, "Vzz_1e21_V_per_m2": 1.18, "asymmetry": 0.95, "Vzz_axis": "along b (towards a neighbouring La)"}}, "mean_isomer_shift_mm_per_s": 1.1}, "structure": {"cell": {"a": 4.61, "b": 6.515, "c": 23.049}, "sites": [["La", "2a", 0, 0, 0], ["La", "4i", 0, 0, 0.1998], ["La", "4i", 0, 0, 0.3965], ["Sb", "4j", 0.5, 0, 0.099], ["Sb", "4j", 0.5, 0, 0.2999], ["Te", "2d", 0.5, 0, 0.5]], "relaxed_in": "r²SCAN+rVV10", "starting_structure": "a calculated one from the Alexandria database"}, "ground_state": {"method": "r²SCAN+rVV10", "program": "dft", "energy_above_hull_meV_per_atom": 3, "magnetic_order": "none"}, "notes_on_the_results": {"notes": ["By Löwdin's projections, Sb1's valence shell holds 1.55 s and 3.92 p electrons, of which the p orbital along the axis of Vzz holds 1.31 electrons, and the two across it 1.31 each on average; Sb2's valence shell holds 1.54 s and 3.90 p electrons, of which the p orbital along the axis of Vzz holds 1.30 electrons, and the two across it 1.30 each on average. These counts move charge from anions to cations, so they compare only between sites with like neighbours, and to about 0.03 electron. In our tests an imbalance of under 0.2 electron followed the gradient poorly. In a few test crystals an s electron was worth about −19 mm/s of shift, and a p electron +1."]}, "run_times": {"this_property": ["r²SCAN+rVV10 single point with electric field gradients, 2 runs (10 atoms): 18 s (560 k-points) and 35 s (1,280 k-points) on 16 vCPUs (AMD EPYC).", "r²SCAN+rVV10 single point (10 atoms, 336 k-points): 26 s on 16 vCPUs (AMD EPYC).", "Together these used 21 vCPU-minutes."]}}